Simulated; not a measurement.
{"formula": "Tl2PtCl6", "space_group": "Fm-3m", "property": "Seebeck coefficient against doping and temperature", "of": {"carriers": "electrons"}, "method": {"name": "Boltzmann equation at a constant relaxation time, on r²SCAN's bands with spin–orbit coupling and without rVV10", "program": "The DFT code and BoltzTraP2 26.3.1", "known_error": "In our only tests with gaps over 1 eV in r²SCAN, on three oxides and TiCoSb, whose gaps reach 2.2 eV, it fell short of all 14 measured coefficients, typically by a third."}, "notes": ["BoltzTraP2 interpolated the bands from 57 k-points that symmetry leaves distinct, and misses further points near the edges by about 1 meV.", "Each mass is that of one parabolic band with as many electrons and the same conductivity or Seebeck coefficient.", "While one sign of carrier conducts, the coefficient depends on how the relaxation time changes with energy, and not on its length. The second set of values has scattering in proportion to the density of states, which in doped crystals missed measurements by more, nearly always falling short, and sometimes had the wrong sign.", "The highest power factor is sought among the dopings of 10¹⁷ to 10²¹ per cm³ that give the coefficient the carriers' own sign, and leave the Fermi level within 0.5 eV of the gap.", "Doping only moves the Fermi level in the static crystal's bands, which is crude at 10²¹ per cm³. Phonon drag and polarons are left out, and whether the crystal can be so doped or so heated isn't calculated.", "The remaining notes are on the crystal's structure and ground state.", "In our tests on compounds of Rh, Ir, Pd, Pt or Au with oxygen or a halogen, the gap in r²SCAN+rVV10 was typically 30 to 50% narrower than HSE06's, which may itself be too wide."], "caution": "Some of these results are doubtful; see the notes after them.", "values": {"net_doping_per_cm3": [1e+18, 1e+19, 1e+20, 1e+21], "seebeck_coefficient_microvolt_per_K": {"300 K": [-534, -338, -156, -43], "600 K": [-627, -429, -237, -79], "900 K": [-678, -480, -284, -108]}, "seebeck_coefficient_with_scattering_by_density_of_states_microvolt_per_K": {"300 K": [-480, -285, -111, -8], "600 K": [-569, -371, -181, -32], "900 K": [-619, -422, -227, -60]}, "conductivity_over_relaxation_time_1e18_per_ohm_m_s": {"300 K": [0.04, 0.4, 3.9, 30], "600 K": [0.036, 0.36, 3.5, 28], "900 K": [0.032, 0.31, 3.1, 25]}, "undoped_seebeck_coefficient_microvolt_per_K": {"900 K": -488}, "undoped_seebeck_coefficient_with_scattering_by_density_of_states_microvolt_per_K": {"900 K": -825}, "undoped_conductivity_over_relaxation_time_1e18_per_ohm_m_s": {"900 K": 0.00086}, "undoped_carriers_of_each_sign_per_cm3": {"900 K": 2.1e+16}, "fermi_level_above_the_conduction_band_bottom_eV": {"300 K": [-0.1, -0.03, 0.04, 0.22], "600 K": [-0.25, -0.13, 0.0, 0.21], "900 K": [-0.43, -0.25, -0.06, 0.18]}, "conductivity_mass_in_electron_masses": {"300 K": [0.7, 0.7, 0.73, 0.94], "600 K": [0.78, 0.78, 0.8, 1.0], "900 K": [0.89, 0.9, 0.92, 1.1]}, "seebeck_mass_in_electron_masses": {"300 K": [1.4, 1.4, 1.4, 1.4], "600 K": [1.4, 1.4, 1.4, 1.4], "900 K": [1.4, 1.4, 1.4, 1.3]}, "highest_power_factor_over_relaxation_time_1e10_W_per_m_K2_s": {"300 K": 9.6, "600 K": 24, "900 K": 34}, "doping_at_that_power_factor_per_cm3": {"300 K": 1e+20, "600 K": 3e+20, "900 K": 4e+20}, "seebeck_coefficient_at_that_power_factor_microvolt_per_K": {"300 K": -138, "600 K": -150, "900 K": -168}, "gap_of_these_bands_eV": 1.63}, "structure": {"cell": {"a": 9.694}, "sites": [["Tl", "8c", 0.25, 0.25, 0.25], ["Pt", "4a", 0, 0, 0], ["Cl", "24e", 0.2399, 0, 0]], "relaxed_in": "r²SCAN+rVV10", "starting_structure": "a measured one from the Crystallography Open Database"}, "ground_state": {"method": "r²SCAN+rVV10", "program": "dft", "energy_above_hull_meV_per_atom": 0, "magnetic_order": "none"}, "notes_on_the_results": {"notes": ["The bands have a gap of 1.63 eV, against a gap of 1.70 eV without spin–orbit coupling.", "Within 0.3 eV of their bottom, the conduction bands have minima at X (3 valleys). Valleys with a barrier of under 15 meV between them count as one.", "The undoped values hang on the gap, and the coefficient above all on the assumption that electrons and holes have the same relaxation time. At 900 K they hold only for a perfect crystal, since a real one's defects can outnumber so few carriers. At 900 K the coefficient can be tens of μV/K off, since the sums count no state over 18 kT from the Fermi level. At 300 and 600 K the gap is too wide for the sums to give them."]}, "run_times": {"this_property": ["r²SCAN single point, 2 runs (9 atoms): 5 s (4×4×4 k-mesh) and 5 s (6×6×6 k-mesh) on 4 vCPUs (AMD EPYC).", "r²SCAN single point with band energies, 2 runs (9 atoms, 4×4×4 k-mesh): 6 s (bands at 21 k-points) and 6 s (bands at 19 k-points) on 4 vCPUs (AMD EPYC).", "r²SCAN+SOC single point with band energies, 2 runs (9 atoms, 4×4×4 k-mesh): 9 s (bands at 16 k-points) and 15 s (bands at 62 k-points) on 16 vCPUs (AMD EPYC).", "r²SCAN+SOC single point with band energies (9 atoms, 4×4×4 k-mesh, bands at 3 k-points): 11 s on 4 vCPUs (AMD EPYC).", "BoltzTraP2, band interpolation and Boltzmann transport (9 atoms, 10 bands, 57 irreducible k-points): 6 s on 4 vCPUs (AMD EPYC).", "BoltzTraP2, band interpolation and search for valleys (9 atoms, 10 bands, 57 irreducible k-points): 2 s on 4 vCPUs (AMD EPYC).", "Together these used 9.1 vCPU-minutes."]}}